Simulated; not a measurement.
{"formula": "RbK2VSe4", "space_group": "I-42m", "property": "relaxed structure and formation energy", "method": {"name": "r²SCAN+rVV10", "program": "dft"}, "notes": ["A learned potential took the relaxation's first steps, and DFT finished it. No distortion of lower symmetry was looked for, except any that an order of spins or orbitals brings, so the crystal may be unstable against one.", "The hull is built from a list of measured and predicted phases of these elements, in the same method. Most of those were relaxed by a learned potential and then loosely by DFT, which in a few left the potential's cell as it was.", "In our tests the cohesive energies of 22 transition metals missed by 0.4 eV per atom on average, and a compound carries its elements' errors in proportion.", "The formation energy is relative to bcc Rb, bcc K, bcc V and trigonal Se.", "Our list of phases has no other structure of this formula, so none was compared.", "The gap in r²SCAN+rVV10 is typically 20 to 30% too narrow, by our tests."], "values": {"formation_energy_eV_per_atom": -1.207, "energy_above_hull_meV_per_atom": 54, "cohesive_energy_eV_per_atom": 3.51, "band_gap_eV": 1.3, "gap_is_direct": true, "least_direct_gap_eV": 1.3, "density_g_per_cm3": 3.51, "volume_Å3_per_atom": 31.36, "magnetic_order": "none", "dimensions_of_bonding": 3, "is_polar": false, "nearest_neighbours_Å": {"V–Se": 2.29, "K–Se": 3.2, "Rb–Se": 3.34}, "neighbours": {"Rb": "8 Se (4 at 3.34 and 4 at 3.90 Å) [RbSe₈ triangular dodecahedron]", "K": "8 Se (4 at 3.20 and 4 at 4.02 Å), 2 Rb at 3.92 Å and 2 V at 3.92 Å [distorted KSe₈ triangular dodecahedron]", "V": "4 Se at 2.29 Å [VSe₄ tetrahedron]", "Se": "1 V at 2.29 Å, 4 K (2 at 3.20 and 2 at 4.02 Å) and 2 Rb at 3.34 and 3.90 Å"}, "lowest_mixture_of_other_formulas": [{"formula": "K3VSe4", "space_group": "Pnma", "share_of_atoms": 0.667, "formation_energy_eV_per_atom": -1.254, "structure_is_from": "Alexandria"}, {"formula": "Rb3VSe4", "space_group": "Pnma", "share_of_atoms": 0.333, "formation_energy_eV_per_atom": -1.274, "structure_is_from": "Alexandria"}], "energy_above_that_mixture_meV_per_atom": 54}, "structure": {"cell": {"a": 7.846, "c": 8.15}, "sites": [["Rb", "2a", 0, 0, 0], ["K", "4c", 0, 0.5, 0], ["V", "2b", 0, 0, 0.5], ["Se", "8i", 0.1689, 0.1689, 0.3386]], "relaxed_in": "r²SCAN+rVV10", "before_relaxation": {"source": "a calculated one from the Open Quantum Materials Database", "space_group": "I-42m", "cell": {"a": 8.032, "c": 8.324}, "sites": [["Rb", "2a", 0, 0, 0], ["K", "4c", 0, 0.5, 0], ["V", "2b", 0, 0, 0.5], ["Se", "8i", 0.1656, 0.1656, 0.3404]]}}, "notes_on_the_results": {"notes": ["No moments survive from a start with parallel spins.", "The band gap is direct, at the zone-boundary point k = (0, 0, 1). Here k is in the reciprocal axes of the conventional cell."], "on_the_method": {"known_error": "On compounds with a large volume per atom in our tests, it missed measured formation enthalpies by 0.06 eV per atom and volumes by 1.7% on average. Its competing phases and elements may have used any of our builds. Put on one zero, their energies agreed within 0.13 meV per atom in nine of ten, but about one magnetic run in fifty ended in another state."}}, "run_times": {"relaxation_and_ground_state": ["The learned potential PET-OMat, first guess at the structure, which DFT may not use (8 atoms): 14 s on 4 vCPUs (Intel Xeon).", "r²SCAN+rVV10 single point, 2 runs (8 atoms): 17 s (32 k-points, spin-polarised) and 19 s (192 k-points) on 4 vCPUs (Intel Xeon).", "r²SCAN+rVV10 relaxation (8 atoms, 32 k-points, 5 steps): 17 s on 4 vCPUs (Intel Xeon).", "r²SCAN+rVV10 single point with band energies, 2 runs (8 atoms, 32 k-points): 15 s (bands at 3 k-points) and 21 s (bands at 34 k-points) on 4 vCPUs (Intel Xeon).", "Together these used 6.9 vCPU-minutes."]}}